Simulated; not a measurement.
{"step": "HCN* → CN* + H*", "face": "Rh(111)", "about": "Part of a network of reactions for the thermal atomic layer deposition of Rh on itself. The slab was cut from the crystal at rev-vdW-DF2's lattice (a = 3.811 Å), and is 6.6 Å thick, with its lowest 50% of atoms held. In rev-vdW-DF2's tests of this slab with Cl, CO and an adatom, a finer k-mesh than the energies' moved an energy of adsorption by up to 0.01 eV (0.6%), a wider cell (where the site was the same) by 0.04 eV (2.1%), and more held layers by 0.06 eV (3.0%), where the percentages are of those energies' mean size. The clean slab has no moment in rev-vdW-DF2, but r²SCAN+rVV10 has a magnetic state that is 3 meV an atom lower, which isn't used.", "method": "Plane-wave PAW DFT in our DFT code. rev-vdW-DF2 made the structures and vibrations, from starts that learned potentials proposed, and r²SCAN+rVV10, optB88-vdW and RPBE are single points on those structures. optB88-vdW is close kin to rev-vdW-DF2, so their agreement shows little, and RPBE has no dispersion, so it binds large fragments too weakly. A star marks what is adsorbed. Each fragment is alone in its cell on a clean face, where a film that grows is crowded and rough. Energies are electronic, with no zero-point energy unless they say so. The slab is Rh64, with its lowest 32 atoms held, in a cell of 1.01 nm² by 22.5 Å, with a dipole correction. Its k-mesh is 2×2 shifted for structures and 3×3 shifted for energies, which are extrapolated from a Gaussian smearing of 0.2 eV. Each energy had a search for lower electronic states. rev-vdW-DF2's also tested for a magnet, and the other methods have spin only where it found one. Wavenumbers are with the slab held still, so by the reduced mass the stretch of a bond to one of its atoms is too low, by up to about half where that atom is much the lighter. Reactants and products are each at their lowest found, and apart, from runs that aren't among those timed here. Free molecules and solids were relaxed in rev-vdW-DF2 too, in cells and meshes of their own, and each method has one cutoff for them and the slab. Atoms count as bonded within 1.22 times the sum of their covalent radii plus 0.1 Å, and hollows of different stacking aren't told apart.", "search": "The learned potential PET-MAD began 18 scans and 40 guesses with the bonds half made, and refined the lowest, which it also tried at 24 other places. Another learned potential climbed from 32 copies of the lowest tops. DFT tried 4 of the lowest paths, and a lower one may exist. Moves between sites and conformers are taken to be faster than the step. One calculator jumped between all these structures, which is the likely cause of any warning on its trajectory's energy.", "known_errors": ["Against 15 barriers of small molecules on Ru, Rh, Ir and NiAl, derived from measurements (three are those of functionals that match molecular beams, one of them RPBE), the mean absolute error was 0.41 eV (46% of the mean size) in rev-vdW-DF2, 0.50 (55%) in r²SCAN+rVV10, 0.35 (39%) in optB88-vdW and 0.16 (18%) in RPBE. On average rev-vdW-DF2 put the 7 from the gas 0.56 eV (77%) too low, the 5 splittings on the surface 0.29 eV (31%) too low and the 3 recombinations 0.28 eV (22%) too high. In rev-vdW-DF2, 29 differences between them of over 0.2 eV (0.87 on average) were 58% off, and 86% had the right sign. So rev-vdW-DF2 missed our pass mark (0.2 eV and 25%, with differences under 50% off and 85% right in sign). RPBE met it. Trends between faces are barely tested. No measured case had a halogen, a precursor or a large ligand, or was on Mo or a silicide.", "A random 162 steps were searched again on PET-MAD alone, about three times as hard and from another seed. In rev-vdW-DF2 its top was over 0.1 eV lower (about 14% of a typical barrier) in 24, and that much higher in 11. Only 10 of the lower ones were converged saddles that lead to the products, and those were at most 0.5 eV lower.", "As a test of the program alone, VASP made r²SCAN+rVV10 single points on the same structures for 1099 steps of smaller fragments without spin. Its barriers differed from our DFT code's by a mean 0.004 eV (0.6% of their mean size), and by at most 0.03."], "outcome": "The top is a saddle that was converged on DFT's forces, with a negative curvature along its mode. DFT relaxations from its two sides gave the structures before and after it. Those could stop at 0.05 eV/Å, so either may be a shelf and no true minimum.", "top_above_the_reactants_eV": {"rev-vdW-DF2": 0.84, "r²SCAN+rVV10": 0.76, "optB88-vdW": 0.88, "RPBE": 0.86, "range": "0.12 eV, 14% of their mean size (0.12 eV without RPBE)"}, "top_above_the_free_molecule_eV": {"rev-vdW-DF2": -0.7, "r²SCAN+rVV10": -1.03, "optB88-vdW": -0.53, "RPBE": 0.07, "range": "1.10 eV, 189% of their mean size (0.50 eV without RPBE)", "signs": "differ, but only by RPBE's"}, "reaction_energy_eV": {"rev-vdW-DF2": 0.02, "r²SCAN+rVV10": -0.11, "optB88-vdW": 0.05, "RPBE": 0.04, "range": "0.16 eV, of values near zero (0.16 eV without RPBE)", "signs": "differ"}, "rates": {"about": "By transition-state theory, at kT/h over the highest in free energy of the top and the two sides, with no tunnelling, diffusion or count of equivalent paths. Where two fragments meet, a constant is per site, and is to be multiplied by both coverages. The adsorbate's atoms vibrate harmonically on a rigid slab, with imaginary modes and those under 50 cm⁻¹ raised to that, which understates the entropy of what is loosely bound.", "°C": [200, 300, 400], "forward": {"rev-vdW-DF2_zero_point_change_to_the_top_eV": -0.15, "rev-vdW-DF2_prefactor_over_the_top_at_300_°C_per_s": "3.4e+13", "log10_rate_constant_per_s": {"rev-vdW-DF2": [6.1, 7.5, 8.5], "r²SCAN+rVV10": [6.9, 8.2, 9.1], "optB88-vdW": [5.6, 7.1, 8.2], "RPBE": [5.9, 7.3, 8.4], "range": [1.3, 1.1, 0.9], "range_without_RPBE": [1.3, 1.1, 0.9]}}, "backward": {"rev-vdW-DF2_zero_point_change_to_the_top_eV": -0.03, "rev-vdW-DF2_prefactor_over_the_top_at_300_°C_per_s": "1.2e+13", "log10_rate_constant_per_s": {"rev-vdW-DF2": [4.6, 6.1, 7.2], "r²SCAN+rVV10": [4.0, 5.6, 6.8], "optB88-vdW": [4.4, 5.9, 7.0], "RPBE": [4.6, 6.1, 7.2], "range": [0.6, 0.5, 0.4], "range_without_RPBE": [0.6, 0.5, 0.4]}}, "from_the_gas": {"about": "Of an ideal gas that is trapped at every collision, and then either leaves or takes this step, on 15 sites a nm².", "collisions_per_site_and_s_at_10_Pa": [16000.0, 14000.0, 13000.0], "log10_chance_per_collision": {"rev-vdW-DF2": [0.0, 0.0, 0.0], "r²SCAN+rVV10": [0.0, 0.0, 0.0], "optB88-vdW": [0.0, 0.0, 0.0], "RPBE": [-2.9, -2.8, -2.8], "range": [2.9, 2.8, 2.8], "range_without_RPBE": [0.0, 0.0, 0.0]}}}, "in_rev-vdW-DF2": {"apart": {"HCN*": "C to 2 Rh; N to 2 Rh", "CN*": "C to 3 Rh; N to 2 Rh", "H*": "H to 3 Rh"}, "along_the_path": {"before": {"eV_against_the_top_on_the_structures_mesh": -0.81, "parting_C1–H2_Å": 1.1, "bonded": "C to 2 Rh; N to 2 Rh"}, "top": {"eV_against_the_top_on_the_structures_mesh": 0.0, "parting_C1–H2_Å": 1.44, "bonded": "C to 3 Rh; H to 1 Rh; N to 2 Rh"}, "after": {"eV_against_the_top_on_the_structures_mesh": -0.76, "parting_C1–H2_Å": 3.02, "bonded": "C to 3 Rh; H to 3 Rh; N to 2 Rh"}}, "at_the_top": {"bonds_to_the_slab_Å": {"C1–Rh(s)": [1.91, 2.18, 2.19], "H2–Rh(s)": [1.67], "N3–Rh(s)": [2.34, 2.34]}, "own_bonds_Å": {"C1–N3": 1.24}, "bader_charge_e": -0.49, "bader_charges_e": {"C1": 0.46, "H2": 0.07, "N3": -1.02}, "work_function_eV": {"clean": 5.43, "with_it": 5.5}, "d_band_centre_of_the_bonded_atoms_when_clean_eV": -1.77, "largest_move_of_a_slab_atom_Å": 0.19, "wavenumbers_cm-1": "734i 127 186 261 334 335 502 1645 1776", "structure_Å": "C1 0.00 0.00 1.36; H2 0.00 -1.37 1.81; N3 0.00 1.09 1.95; Rh(s) 0.01 -1.47 0.14; Rh(s) -1.39 1.07 0.07; Rh(s) 1.39 1.07 0.06"}}, "notes": ["No barrier was sought between the gas and its adsorbed state."], "run_times": ["a search for a fragment's poses with the learned potential PET-MAD (67 atoms): 123 s on 16 vCPUs (Intel Xeon).", "a search for a step's saddles with the learned potential PET-MAD (67 atoms): 346 s on 16 vCPUs (AMD EPYC).", "rev-vdW-DF2 search for a saddle and its ends in our DFT code, with the learned potential PET-MAD choosing the steps, 2 runs (67 atoms): 317 to 719 s each on 16 vCPUs (AMD EPYC).", "rev-vdW-DF2 relaxation of a slab in our DFT code (64 atoms): 27 s on 16 vCPUs (AMD EPYC).", "rev-vdW-DF2 single point on a slab in our DFT code, with a search for lower electronic states, 3 runs (64 to 67 atoms): 21 to 260 s each on 16 vCPUs (AMD EPYC).", "r²SCAN+rVV10 single point on a slab in our DFT code, with a search for lower electronic states, 2 runs (64 to 67 atoms): 103 to 141 s each on 16 vCPUs (AMD EPYC).", "optB88-vdW single point on a slab in our DFT code, with a search for lower electronic states, 2 runs (64 to 67 atoms): 43 s each on 16 vCPUs (AMD EPYC).", "RPBE single point on a slab in our DFT code, with a search for lower electronic states, 2 runs (64 to 67 atoms): 26 to 31 s each on 16 vCPUs (AMD EPYC).", "searches for saddles and their ends with a learned potential, and not DFT (67 atoms): 15 s on one shared H100.", "rev-vdW-DF2 force constants of an adsorbate by finite differences in our DFT code (67 atoms): 196 s on 16 vCPUs (AMD EPYC)."]}